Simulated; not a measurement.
{"formula": "FeAuCl5", "space_group": "P-1", "property": "band gap", "method": {"name": "HSE06, without phonons or spin–orbit coupling", "program": "dft", "known_error": "In our tests on 44 magnetic insulators of 3d metals, HSE06 missed the measured gap, mostly an edge of absorption, by 0.7 eV on average, and was usually too wide."}, "notes": ["Whether the gap is direct is judged in the zone of the magnetic cell, which is twice as large as the crystal's primitive cell and folds its bands.", "HSE06 can hold up moments and open a false gap in a compound that is really a metal, as many with one d electron or a mixed valence are.", "HSE06 with spin–orbit coupling isn't set up here for magnets.", "Spin–orbit coupling, which is left out, may change this gap.", "The remaining notes are on the crystal's structure and ground state.", "r²SCAN+U+rVV10 can choose the wrong magnetic order, or give one to a crystal that really has none."], "caution": "The crystal's structure or ground state is in some doubt; see the notes after the results.", "values": {"band_gap_eV": 0.65, "gap_type": "direct", "least_direct_gap_eV": 0.65, "band_gap_with_spin_orbit_eV": null, "sizes_of_the_largest_moments_within_atomic_spheres_μB": {"Fe": 3.88, "Au": 0.24, "Cl": 0.19}}, "structure": {"cell": {"a": 6.552, "b": 6.91, "c": 8.925, "alpha": 74.87, "beta": 70.07, "gamma": 82.51}, "sites": [["Fe", "2i", 0.4584, 0.1996, 0.2358], ["Au", "1a", 0, 0, 0], ["Au", "1g", 0, 0.5, 0.5], ["Cl", "2i", 0.0379, 0.2848, 0.7569], ["Cl", "2i", 0.1738, 0.7814, 0.8275], ["Cl", "2i", 0.309, 0.935, 0.4057], ["Cl", "2i", 0.3732, 0.4547, 0.3706], ["Cl", "2i", 0.3811, 0.263, 0.0108]], "relaxed_in": "r²SCAN+U+rVV10 (U = 2.5 eV on Fe)", "starting_structure": "a calculated one from the Alexandria database"}, "ground_state": {"method": "r²SCAN+U+rVV10", "program": "dft", "energy_above_hull_meV_per_atom": 84, "band_gap_eV": 0.0, "band_gap_with_spin_orbit_eV": 0.0, "magnetic_order": "antiferromagnetic"}, "notes_on_the_results": {"notes": ["The structure was relaxed as a metal's, since r²SCAN+U+rVV10 leaves it no gap.", "The remaining notes are on the crystal's structure and ground state.", "The crystal's relaxation began in space group C2/c with 14 atoms in the primitive cell, and didn't keep that symmetry.", "The crystal comes out as a metal with its U, which suits insulators: a U favours moments, and an order of charges or orbitals that would open a gap can be missed."]}, "run_times": {"this_property": ["HSE06 single point with band energies, 3 runs (28 atoms, 12 k-points, spin-polarised): from 1.7 min to 2.4 min (both of those: bands at 6 k-points) on 32 vCPUs (Intel Xeon), summing to 5.9 min.", "PBEsol+U single point, 2 runs (28 atoms, 4 k-points, spin-polarised): 7 to 23 s each on 4 vCPUs.", "PBEsol+U search for the lowest filling of the orbitals (28 atoms, 4 k-points, spin-polarised, light settings): 2.1 min on 4 vCPUs (Intel Xeon).", "Together these used 3.3 vCPU-hours."]}}